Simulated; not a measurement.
{"formula": "BaLaCuSeS2", "space_group": "Cmcm", "property": "Seebeck coefficient against doping and temperature", "of": {"carriers": "electrons"}, "method": {"name": "Boltzmann equation at a constant relaxation time, on HSE06's bands with spin–orbit coupling", "program": "The DFT code and BoltzTraP2 26.3.1", "known_error": "In our only tests with gaps over 1 eV in r²SCAN, on three oxides and TiCoSb, whose gaps reach 2.2 eV, it fell short of all 14 measured coefficients, typically by a third. Our tests had bands that were fitted to HSE06's levels at fewer k-points. Our checks add no k-points between the lines that a note describes, so a value can occasionally be off by several times what they show, above all where many bands cross near an edge, as in a supercell."}, "notes": ["Each mass is that of one parabolic band with as many electrons and the same conductivity or Seebeck coefficient.", "The values without an axis are for grains of all orientations side by side.", "While one sign of carrier conducts, the coefficient depends on how the relaxation time changes with energy, and not on its length. The second set of values has scattering in proportion to the density of states, which in doped crystals missed measurements by more, nearly always falling short, and sometimes had the wrong sign.", "The highest power factor is sought among the dopings of 10¹⁷ to 10²¹ per cm³ that give the coefficient the carriers' own sign, and leave the Fermi level within 0.5 eV of the gap.", "Doping only moves the Fermi level in the static crystal's bands, which is crude at 10²¹ per cm³. Phonon drag and polarons are left out, and whether the crystal can be so doped or so heated isn't calculated.", "The remaining notes are on the crystal's structure and ground state.", "r²SCAN+rVV10 puts Cu's and Ag's filled d levels too high, so such a compound's gap is typically 0.6 to 1.1 eV too narrow, and can close."], "caution": "Some of these results are doubtful; see the notes after them.", "structure": {"cell": {"a": 4.173, "b": 13.638, "c": 11.053}, "sites": [["Ba", "4c", 0, 0.2444, 0.25], ["La", "4a", 0, 0, 0], ["Cu", "4c", 0, 0.5321, 0.25], ["Se", "4c", 0, 0.9252, 0.25], ["S", "8f", 0, 0.3683, 0.5791]], "relaxed_in": "r²SCAN+rVV10", "starting_structure": "a calculated one from the Open Quantum Materials Database"}, "values": {"net_doping_per_cm3": [1e+18, 1e+19, 1e+20, 1e+21], "seebeck_coefficient_microvolt_per_K": {"300 K": [-438, -244, -86, null], "600 K": [-527, -330, -149, null], "900 K": [-580, -382, -194, null]}, "seebeck_coefficient_with_scattering_by_density_of_states_microvolt_per_K": {"300 K": [-394, -203, -59, null], "600 K": [-481, -286, -111, null], "900 K": [-531, -334, -149, null]}, "seebeck_coefficient_by_axis_microvolt_per_K": {"a": {"300 K": [-437, -244, -86, null], "600 K": [-527, -331, -150, null], "900 K": [-582, -384, -196, null]}, "b": {"300 K": [-440, -246, -87, null], "600 K": [-529, -332, -150, null], "900 K": [-579, -381, -191, null]}, "c": {"300 K": [-436, -243, -84, null], "600 K": [-524, -328, -146, null], "900 K": [-577, -379, -191, null]}}, "conductivity_over_relaxation_time_1e18_per_ohm_m_s": {"300 K": [0.047, 0.47, 4.6, null], "600 K": [0.046, 0.46, 4.5, null], "900 K": [0.045, 0.45, 4.5, null]}, "conductivity_over_relaxation_time_by_axis_1e18_per_ohm_m_s": {"a": {"300 K": [0.076, 0.76, 7.5, null], "600 K": [0.075, 0.75, 7.4, null], "900 K": [0.074, 0.74, 7.3, null]}, "b": {"300 K": [0.033, 0.33, 3.3, null], "600 K": [0.033, 0.33, 3.3, null], "900 K": [0.032, 0.32, 3.2, null]}, "c": {"300 K": [0.032, 0.32, 3.1, null], "600 K": [0.031, 0.31, 3.0, null], "900 K": [0.03, 0.3, 2.9, null]}}, "fermi_level_above_the_conduction_band_bottom_eV": {"300 K": [-0.07, 0.0, 0.11, null], "600 K": [-0.19, -0.06, 0.1, null], "900 K": [-0.33, -0.15, 0.06, null]}, "conductivity_mass_in_electron_masses": {"300 K": [0.6, 0.6, 0.61, null], "600 K": [0.61, 0.61, 0.62, null], "900 K": [0.62, 0.62, 0.63, null]}, "seebeck_mass_in_electron_masses": {"300 K": [0.65, 0.65, 0.65, null], "600 K": [0.65, 0.65, 0.65, null], "900 K": [0.65, 0.65, 0.65, null]}, "highest_power_factor_over_relaxation_time_1e10_W_per_m_K2_s": {"300 K": 3.7, "600 K": 10, "900 K": 18}, "doping_at_that_power_factor_per_cm3": {"300 K": 4e+19, "600 K": 1e+20, "900 K": 2e+20}, "seebeck_coefficient_at_that_power_factor_microvolt_per_K": {"300 K": -133, "600 K": -133, "900 K": -136}, "gap_of_these_bands_eV": 2.12}, "ground_state": {"method": "r²SCAN+rVV10", "program": "dft", "energy_above_hull_meV_per_atom": 27, "magnetic_order": "none"}, "notes_on_the_results": {"notes": ["HSE06's levels were calculated at every k-point. A rough fit to them, from r²SCAN's bands, served only to choose the first of those k-points.", "The bands have a gap of 2.12 eV, against a gap of 1.55 eV in r²SCAN with spin–orbit coupling. HSE06 places f bands only roughly, so these results would be unreliable if the narrow f bands of La lay near a band edge, which this calculation doesn't tell.", "Within 0.3 eV of their bottom, the conduction bands have minima at the zone-boundary point k = (0, 1, 0) (one valley). Here k is in the reciprocal axes of the conventional cell. Valleys with a barrier of under 15 meV between them count as one. Where two bands cross, the interpolation can make the crossing look like a valley.", "The sums count the calculated bands' states within 1.2 eV of the band edges, with BoltzTraP2's limit on the Fermi function's argument (fd._FD_XMAX) set to 60. For the second set, our script finds the mean squared velocity at each energy in bins of 0.005 meV, on up to eight randomly shifted k-meshes.", "BoltzTraP2 interpolated the bands from 288 k-points that symmetry leaves distinct, and misses further points near the edges by about 1 meV. The crystal's lattice planes lie up to 11.1 Å apart, so each k-point near a band edge was put on a line of 12 across the zone, at right angles to those planes. As a check, the sums were repeated with lines of half as many, and with a Fourier series that is smoother from one line to the next, each time with other random shifts. That changes the given tables of Seebeck coefficients and conductivities by 4% or less, with a coefficient's size taken as at least 86 μV/K and at most 500.", "A null Seebeck coefficient at one doping is where the Fermi level would lie over 0.5 eV beyond the gap, which wasn't calculated."]}, "run_times": {"this_property": ["r²SCAN single point, 2 runs (12 atoms): 15 s (40 k-points) and 26 s (144 k-points) on 4 vCPUs (AMD EPYC).", "r²SCAN single point with band energies, 2 runs (12 atoms, 40 k-points): 14 s (bands at 8 k-points) and 31 s (bands at 52 k-points) on 4 vCPUs (AMD EPYC).", "r²SCAN+SOC single point with band energies, 5 runs (12 atoms, 40 k-points): from 14 s (bands at 6 k-points) to 43 s (bands at 76 k-points) on 16 vCPUs (AMD EPYC), summing to 2.1 min.", "Gaussian-process model of a hybrid's correction to the bands, 4 runs: 1 to 2 s each on 4 vCPUs (Intel Xeon), summing to 6 s.", "HSE06+SOC single point with band energies, 3 runs (12 atoms, 12 k-points, light settings): from 2.3 min to 2.4 min (both of those: bands at 12 k-points) on 16 vCPUs (AMD EPYC), summing to 7.0 min.", "HSE06+SOC single point with band energies, 4 runs (12 atoms, 12 k-points, light settings): from 15 min (bands at 77 k-points) to 59 min (bands at 83 k-points) on 16 vCPUs (Intel Xeon), summing to 1.8 h.", "BoltzTraP2, band interpolation and Boltzmann transport, 3 runs (12 atoms, 9 bands): from 8 s to 11 s (both of those: 288 irreducible k-points) on 4 vCPUs (Intel Xeon), summing to 30 s.", "BoltzTraP2, band interpolation and search for valleys (12 atoms, 9 bands, 131 irreducible k-points): 2 s on 4 vCPUs (Intel Xeon).", "Together these used 32 vCPU-hours."]}}